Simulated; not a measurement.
{"formula": "SrLaFeVO6", "space_group": "P1", "property": "effective masses", "method": {"name": "r²SCAN+U without spin–orbit coupling or phonons, as the bare bands' conductivity masses, averaged over each edge's carriers at 300 K", "program": "The DFT code and BoltzTraP2 26.3.1"}, "notes": ["A carrier's mass is the harmonic mean over directions.", "The distance to the next band is the least at one k-point, among the states within 0.1 eV of the edge.", "The moments are held in their order, which a real crystal may have lost at 300 K. Another order, even of nearly the same energy, can halve or double a heavy mass.", "Values are capped at 50 mₑ. A heavier mass is only rough, and the interpolation's noise can make it far too light.", "These masses can depend strongly on the U, and with the same U two codes differed by a quarter in one of our tests. Real carriers in such a crystal may hop as small polarons, which are left out.", "The remaining notes are on the crystal's structure and ground state.", "In our tests on oxides, the gap in r²SCAN with a U missed measured ones by 0.5 eV on average, and was about as often too wide as too narrow.", "r²SCAN+U can choose the wrong magnetic order, or give one to a crystal that really has none.", "With a U, an order of the d orbitals can distort a crystal far more than it really does."], "caution": "Some of these results are doubtful; see the notes after them.", "structure": {"cell": {"a": 5.489, "b": 5.523, "c": 12.349, "alpha": 102.62, "beta": 102.44, "gamma": 91.4}, "sites": [["Sr", "1a", 0, 0, 0], ["Sr", "1a", 0.3182, 0.3299, 0.6659], ["Sr", "1a", 0.6774, 0.6669, 0.3319], ["La", "1a", 0.1796, 0.1629, 0.3323], ["La", "1a", 0.4976, 0.4984, 0.9984], ["La", "1a", 0.806, 0.8233, 0.6659], ["Fe", "1a", 0.2461, 0.747, 0.5001], ["Fe", "1a", 0.4094, 0.9124, 0.8323], ["Fe", "1a", 0.587, 0.0825, 0.1655], ["V", "1a", 0.0871, 0.5816, 0.1659], ["V", "1a", 0.7487, 0.2454, 0.4977], ["V", "1a", 0.914, 0.4121, 0.8334], ["O", "1a", 0.005, 0.5494, 0.9991], ["O", "1a", 0.0105, 0.0148, 0.4787], ["O", "1a", 0.1198, 0.6632, 0.8106], ["O", "1a", 0.1569, 0.5984, 0.3304], ["O", "1a", 0.1931, 0.1992, 0.8525], ["O", "1a", 0.3145, 0.3197, 0.1481], ["O", "1a", 0.3436, 0.8235, 0.1864], ["O", "1a", 0.3455, 0.8784, 0.6659], ["O", "1a", 0.4916, 0.9352, 0.9997], ["O", "1a", 0.4932, 0.4892, 0.5169], ["O", "1a", 0.5142, 0.9839, 0.4799], ["O", "1a", 0.6429, 0.6407, 0.8157], ["O", "1a", 0.6635, 0.2165, 0.3348], ["O", "1a", 0.6964, 0.1755, 0.8532], ["O", "1a", 0.815, 0.3518, 0.144], ["O", "1a", 0.8316, 0.2637, 0.6665], ["O", "1a", 0.8653, 0.8608, 0.1855], ["O", "1a", 0.9753, 0.5204, 0.5218]], "relaxed_in": "r²SCAN+U (U = 2.5 eV on Fe and 1 eV on V)", "starting_structure": "a calculated one from the Materials Project"}, "values": {"electron_mass_mₑ": 2.9, "electron_masses_by_direction_mₑ": {"at 6° from a": 1.9, "at 7° from b": 2.4, "normal to the ab plane": 12}, "electron_density_of_states_mass_mₑ": 4.6, "effective_density_of_conduction_states_at_300_K_per_cm3": 2.5e+20, "distance_to_the_next_conduction_band_of_its_spin_eV": 0.01, "hole_mass_mₑ": 13, "hole_masses_by_direction_mₑ": {"at 3° from [1−10]": 5.1, "at 3° from the normal to the ab plane": 36, "along [110]": "over 50"}, "hole_density_of_states_mass_mₑ": 11, "effective_density_of_valence_states_at_300_K_per_cm3": 8.9e+20, "distance_to_the_next_valence_band_of_its_spin_eV": 0.06}, "ground_state": {"method": "r²SCAN+U", "program": "dft", "energy_above_hull_meV_per_atom": 34, "magnetic_order": "antiferromagnetic"}, "notes_on_the_results": {"notes": ["Holes: 5.08 mₑ at 3° from [1−10], 35.7 at 3° from the normal to the ab plane and 390 along [110], with a harmonic mean of 13.2. Their density-of-states mass, with all bands and valleys, is 10.8 mₑ. At the edge's own wavevector, the next band of its spin lies 0.24 eV lower. Among the states within 0.1 eV of the edge, that vertical distance falls to about 0.06 eV.", "The gap of these bands, 1.02 eV, is well under HSE06's, 2.41, but HSE06 can overstate the gaps of such compounds, so either may be the nearer.", "The magnetic cell is twice as large as the crystal's primitive cell. That folds the bands, so the next band can be the same one, brought from another wavevector.", "The remaining notes are on the crystal's structure and ground state.", "The crystal's relaxation began in space group I-4m2 with 30 atoms in the primitive cell, and didn't keep that symmetry.", "The lowest calculated mixture of competing phases rests on the fitted energy of Fe, with which that metal's compounds are usually off by 0.1 eV for each of its atoms, and seldom by over 0.3. Alloys and other metal-rich compounds of Fe are left out in r²SCAN+U, and one of them might lower the mixture."], "on_the_method": {"known_error": "We have no test on magnets or on bands as narrow as its holes', whose masses depend strongly on the functional and the U, and whose real carriers often hop as small polarons."}}, "run_times": {"this_property": ["r²SCAN+U single point with band energies, 9 runs (60 atoms, 60 k-points, spin-polarised): from 3.1 min (bands at 38 k-points) to 8.4 min (bands at 160 k-points) on 16 vCPUs (AMD EPYC), summing to 63 min.", "BoltzTraP2, band interpolation and Boltzmann transport (60 atoms, 24 bands, 560 irreducible k-points): 8 s on 4 vCPUs (AMD EPYC).", "Together these used 17 vCPU-hours."]}}